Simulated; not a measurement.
{"formula": "W2Mn3Co", "space_group": "R-3m", "property": "relaxed structure and formation energy", "method": {"name": "r²SCAN", "program": "dft", "known_error": "On magnetic metals in our tests, it missed measured formation enthalpies by 0.08 eV per atom and volumes by 2% on average. Its competing phases and elements may have used any of our builds. Put on one zero, their energies agreed within 0.13 meV per atom in nine of ten, but about one magnetic run in fifty ended in another state."}, "notes": ["A learned potential took the relaxation's first steps, and DFT finished it. No distortion of lower symmetry was looked for, except any that an order of spins or orbitals brings, so the crystal may be unstable against one.", "The values with spin–orbit coupling rest on a further run, with no atom moved and the spins started along c. All the others leave it out.", "The hull is built from a list of measured and predicted phases of these elements, in the same method. Most of those were relaxed by a learned potential and then loosely by DFT, which in a few left the potential's cell as it was.", "In our tests the cohesive energies of 22 transition metals missed by 0.4 eV per atom on average, and a compound carries its elements' errors in proportion.", "The states at the Fermi level are averaged over about 0.1 eV.", "The formation energy is relative to bcc W, antiferromagnetic δ-Mn (lower in r²SCAN than its usual form) and ferromagnetic fcc Co (lower in r²SCAN than its usual form).", "Our list of phases has no other structure of this formula, so none was compared.", "r²SCAN puts the magnetic metals Cr, Fe and Co too low in energy beside many of their compounds, so one that has been made can seem unstable, most of all where that element is among its competing phases. In our tests, the formation energies of CoSb, Co₂P, Zr₂Co, HfCo₂, FeGe, FeSi and Cr₃Si lay about 0.1 to 0.2 eV per atom above measured ones, but those of Pt's alloys with Cr or Fe (CrPt₃, FePt, FePt₃ and Fe₃Pt) lay about as far below.", "r²SCAN can give a metal moments that are too large, or that the real one lacks, and can choose the wrong order."], "caution": "Some of these results are doubtful; see the notes after them.", "structure": {"cell": {"a": 4.754, "c": 11.72}, "sites": [["W", "6c", 0, 0, 0.3745], ["Mn", "9d", 0.5, 0, 0.5], ["Co", "3a", 0, 0, 0]], "relaxed_in": "r²SCAN", "before_relaxation": {"source": "a calculated one from the Alexandria database", "space_group": "R-3m", "cell": {"a": 4.66, "c": 11.81}, "sites": [["W", "6c", 0, 0, 0.3753], ["Mn", "9d", 0.5, 0, 0.5], ["Co", "3a", 0, 0, 0]]}}, "values": {"formation_energy_eV_per_atom": 0.098, "energy_above_hull_meV_per_atom": 211, "cohesive_energy_eV_per_atom": 4.96, "band_gap_eV": 0.0, "states_at_fermi_level_per_eV_per_atom": 0.8, "unenhanced_sommerfeld_coefficient_mJ_per_K2_per_mol_of_atoms": 1.88, "density_g_per_cm3": 12.85, "volume_Å3_per_atom": 12.74, "magnetic_order": "ferrimagnetic", "kind_of_order_is_decided_in_this_method": true, "net_moment_μB_per_formula_unit": 2.12, "formation_energy_with_spin_orbit_eV_per_atom": 0.104, "band_gap_with_spin_orbit_eV": 0.0, "states_at_fermi_level_with_spin_orbit_per_eV_per_atom": 0.8, "dimensions_of_bonding": 3, "is_polar": false, "nearest_neighbours_Å": {"Mn–Mn": 2.38, "Mn–Co": 2.39, "W–Co": 2.79}, "neighbours": {"W": "3 Co at 2.79 Å, 9 Mn (6 at 2.79 and 3 at 2.80 Å) and 4 W (3 at 2.91 and 1 at 2.94 Å)", "Mn": "4 Mn at 2.38 Å, 2 Co at 2.39 Å and 6 W (4 at 2.79 and 2 at 2.80 Å) [icosahedron]", "Co": "6 Mn at 2.39 Å and 6 W at 2.79 Å [icosahedron]"}, "lowest_mixture_of_other_formulas": [{"formula": "Mn2Co", "space_group": "I4/mmm", "share_of_atoms": 0.5, "formation_energy_eV_per_atom": -0.227, "structure_is_from": "our own calculations"}, {"formula": "W", "share_of_atoms": 0.333}, {"formula": "Mn", "share_of_atoms": 0.167}], "energy_above_that_mixture_meV_per_atom": 211}, "notes_on_the_results": {"notes": ["A non-collinear magnetic order, of which none was calculated, is likely to be lower.", "In its magnetic order, a distortion strains the crystal by up to 0.9% and shifts atoms by up to 0.01 Å, which is averaged out in the structure that is given."]}, "run_times": {"relaxation_and_ground_state": ["The learned potential PET-OMat, first guess at the structure, which DFT may not use (6 atoms): 8 s on 4 vCPUs (AMD EPYC).", "r²SCAN single point, 12 runs: from 7 s (6 atoms, 676 k-points, light settings) to 31 s (12 atoms, 338 k-points, spin-polarised, light settings) on 4 vCPUs (AMD EPYC), summing to 3.2 min.", "r²SCAN single point, 9 runs (spin-polarised): from 9 s (6 atoms, 1,152 k-points) to 30 s (12 atoms, 256 k-points, light settings) on 16 vCPUs (AMD EPYC), summing to 2.9 min.", "r²SCAN relaxation, 4 runs (spin-polarised): from 15 s (6 atoms, 8×8×8 k-mesh, 12 steps) to 40 s (12 atoms, 240 k-points, 8 steps) on 16 vCPUs (AMD EPYC), summing to 1.7 min.", "r²SCAN relaxation (6 atoms, 8×8×8 k-mesh, 6 steps): 14 s on 4 vCPUs (AMD EPYC).", "r²SCAN single point with band energies (6 atoms, 1,152 k-points, bands at 744 k-points, spin-polarised): 24 s on 16 vCPUs (AMD EPYC).", "r²SCAN single point with density of states (6 atoms, 6×6×6 k-mesh, 12×12×12 k-mesh for the density of states, spin-polarised): 9 s on 16 vCPUs (AMD EPYC).", "r²SCAN+SOC single point with density of states (6 atoms, 6×6×6 k-mesh, 12×12×12 k-mesh for the density of states): 39 s on 16 vCPUs (AMD EPYC).", "Together these used 1.8 vCPU-hours."]}}